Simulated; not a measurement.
{"formula": "CsRbAu2Se2", "space_group": "Amm2", "property": "electric field gradients and quadrupole couplings", "method": {"name": "r²SCAN+rVV10", "program": "dft", "known_error": "These runs use's own PAW data, which differ from the ground state's."}, "notes": ["The gradients are for atoms at rest. Vzz is the tensor's principal value of largest size. A coupling is the size of eQVzz/h, for the isotope's tabulated quadrupole moment Q (Stone, IAEA, INDC(NDS)-0833, 2021). A site's number counts its element's sites in the structure's order.", "Spin–orbit coupling is left out, which can move the gradients at and beside Au. In our tests it moved some heavy elements' by next to nothing, and Bi's in Bi₂Se₃ by over half.", "The remaining notes are on the crystal's structure and ground state.", "The gap in r²SCAN+rVV10 is typically 20 to 30% too narrow, by our tests."], "structure": {"cell": {"a": 6.739, "b": 6.921, "c": 8.54}, "sites": [["Cs", "2a", 0, 0, 0], ["Rb", "2b", 0.5, 0, 0.2608], ["Au", "4c", 0.2492, 0, 0.6236], ["Se", "2a", 0, 0, 0.4171], ["Se", "2b", 0.5, 0, 0.8285]], "relaxed_in": "r²SCAN+rVV10", "starting_structure": "a calculated one from the Open Quantum Materials Database"}, "values": {"sites": {"Cs": {"Vzz_1e21_V_per_m2": -11.1, "asymmetry": 0.74, "isotope": "133Cs", "quadrupole_coupling_size_MHz": 0.921, "highest_NQR_line_MHz": 0.186}, "Rb": {"Vzz_1e21_V_per_m2": -5.05, "asymmetry": 0.54, "isotope": "87Rb", "quadrupole_coupling_size_MHz": 16.3, "highest_NQR_line_MHz": 8.54}, "Au": {"Vzz_1e21_V_per_m2": -49.2, "asymmetry": 0.12, "Vzz_axis": "towards a neighbouring Se", "isotope": "197Au", "quadrupole_coupling_size_MHz": 651, "highest_NQR_line_MHz": 326}, "Se1": {"Vzz_1e21_V_per_m2": -28.6, "asymmetry": 0.1}, "Se2": {"Vzz_1e21_V_per_m2": -25.1, "asymmetry": 0.05}}}, "ground_state": {"method": "r²SCAN+rVV10", "program": "dft", "energy_above_hull_meV_per_atom": 6, "magnetic_order": "none"}, "notes_on_the_results": {"notes": ["Among the atoms of Au, Vzz lies along 2 different directions.", "By Löwdin's projections in the DFT code, Au's d orbitals hold 9.71 electrons, and dxy + dx²−y² − (dxz + dyz)/2 − dz² is +0.22, with z along the axis of Vzz. These counts move charge from anions to cations, so they compare only between sites with like neighbours, and to about 0.03 electron. A positive imbalance makes Vzz more positive, but uneven p orbitals, which aren't counted, often outweigh it.", "The gradient at Au is less sure than the known error says. Those of linear gold(I) were 11 to 38% too small, and those of square-planar gold(III) up to 1.9 mm/s off, most of all where the measured one is near zero."]}, "run_times": {"this_property": ["r²SCAN+rVV10 single point with electric field gradients (6 atoms, 192 k-points): 36 s on 4 vCPUs (Intel Xeon).", "r²SCAN+rVV10 single point (6 atoms, 192 k-points): 36 s on 4 vCPUs (Intel Xeon).", "Together these used 4.8 vCPU-minutes."]}}